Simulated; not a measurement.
{"formula": "EuCuSb", "space_group": "P6_3/mmc", "property": "band gap", "method": {"name": "HSE06, without phonons or spin–orbit coupling", "program": "dft", "known_error": "In our tests HSE06 and r²SCAN disagreed on which magnets are half-metals, as on Co₂MnSi and Co₂FeSi, and we have no test of one spin's gap against measurement."}, "notes": ["The run keeps the crystal's symmetry, so it could miss a gap that needs orbitals or charges to order.", "HSE06 exaggerates a metal's splitting of the spins, and can make a half-metal of one that really has no such gap, or no moments.", "The remaining notes are on the crystal's structure and ground state.", "r²SCAN puts Eu's filled 4f levels too high, which narrows the gap of a compound of divalent Eu or closes it, and its volume can be 5% too small.", "r²SCAN can choose the wrong magnetic order in a metal."], "caution": "The crystal's structure or ground state is in some doubt; see the notes after the results.", "structure": {"cell": {"a": 4.464, "c": 8.569}, "sites": [["Eu", "2a", 0, 0, 0], ["Cu", "2c", "1/3", "2/3", 0.25], ["Sb", "2d", "1/3", "2/3", 0.75]], "relaxed_in": "r²SCAN", "starting_structure": "a calculated one from the Materials Project"}, "values": {"band_gap_eV": 0.0, "gap_of_one_spin_eV": 0.49}, "ground_state": {"method": "r²SCAN", "program": "dft", "energy_above_hull_meV_per_atom": 0, "band_gap_eV": 0.0, "band_gap_with_spin_orbit_eV": 0.0, "magnetic_order": "ferromagnetic"}, "notes_on_the_results": {"notes": ["It is a half-metal in HSE06: the minority spin has a gap of 0.49 eV, with the Fermi level about 0.1 eV above the gap's lower edge.", "In r²SCAN it isn't a half-metal.", "The remaining notes are on the crystal's structure and ground state.", "Spin–orbit coupling takes the ground state's density of states at the Fermi level from 0.26 to 0.55 per eV per atom. So large a change may come from a sharp peak, and is then unreliable."]}, "run_times": {"this_property": ["HSE06 single point with band energies, 2 runs (6 atoms, 144 k-points, bands at 2 k-points, spin-polarised): 1.7 to 1.8 min each on 16 vCPUs (AMD EPYC).", "PBEsol+U single point, 2 runs (6 atoms, 32 k-points, spin-polarised): 7 s each on 4 vCPUs (AMD EPYC).", "PBEsol+U search for the lowest filling of the orbitals (6 atoms, 32 k-points, spin-polarised, light settings): 8 s on 4 vCPUs (AMD EPYC).", "Together these used 57 vCPU-minutes."]}}